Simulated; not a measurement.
{"formula": "ErBiCl6", "space_group": "C2", "property": "orbital make-up of the electronic states", "method": {"name": "r²SCAN+rVV10, with Löwdin's projections of the states", "program": "our DFT code", "known_error": "In our tests on 61 crystals, our DFT code and VASP agreed within 0.05 eV on a centre and 1 point on a share nine times in ten, but another choice of orbitals often changes a share by 10 to 60% of itself, and typically moves a centre by 0.1 eV, or by 0.3 for an early metal's d and 0.7 for a metal's p."}, "notes": ["Our DFT code projects the states on free atoms' orbitals, made orthogonal by Löwdin's method, and our own script averages over energy, so counts and shares are approximate.", "A shell's centre is the mean energy of the middle 80% of its filled states, over all its element's atoms, and its marks are the means around their 10% and 90% points. Its count includes its share of the bonds, so a formally empty shell has one too.", "Energies are from the valence-band top, and states are counted down to −17 eV. A shell may have gaps between its marks, so its centre is a mean and needn't be a level. Weight in a distant band can pull a mark far out, and the centre too.", "The shares of the highest filled and the lowest empty state are means over any states that are degenerate with them. Those within 0.3 eV can differ, since a flatter band nearby can outweigh that state.", "The rest of the states lies in shells that aren't named, such as most elements' outer s, or in no orbital, as between the atoms. Most metals' empty p shells aren't projected on, so their neighbours' counts and shares take in part of that weight.", "The d shell of Er is wide enough to take in part of the neighbours' states, so its weight in the filled states can be too high.", "These states are calculated without spin–orbit coupling, which would split Bi 6p.", "The remaining notes are on the crystal's structure and ground state.", "Er is calculated as trivalent, with its 4f electrons held in the core, so their moment and levels are left out. Its PAW file is pslibrary's, regenerated with an added f projector that was set by agreement with VASP.", "Without spin–orbit coupling, the gap in r²SCAN+rVV10 of a compound of Pb, Bi or Po can be far wider than the real one, as it is in PbTe and Bi₂Te₃.", "With spin–orbit coupling a gap in r²SCAN+rVV10 is usually too narrow, so it needn't be nearer the real one than the gap without.", "The ground state's values with spin–orbit coupling are our DFT code's without it, plus the changes that VASP finds in r²SCAN, since our DFT code can't add it with our PAW files that hold 4f electrons in the core."], "caution": "The crystal's structure or ground state is in some doubt; see the notes after the results.", "structure": {"cell": {"a": 6.86, "b": 11.86, "c": 6.317, "beta": 111.05}, "sites": [["Er", "2a", 0, 0, 0], ["Bi", "2a", 0, 0.6677, 0], ["Cl", "4c", 0.2272, 0.8398, 0.2553], ["Cl", "4c", 0.2347, 0.0058, 0.7534], ["Cl", "4c", 0.2493, 0.155, 0.2495]], "relaxed_in": "r²SCAN+rVV10", "starting_structure": "a calculated one from the Open Quantum Materials Database"}, "values": {"filled_shells": {"Er 5d": {"electrons_per_atom": 1.7, "centre_eV": null, "lower_mark_eV": null, "upper_mark_eV": -1.1}, "Bi 6s": {"electrons_per_atom": 2.0, "centre_eV": -8.6, "lower_mark_eV": -12.6, "upper_mark_eV": -0.8}, "Bi 6p": {"electrons_per_atom": 1.8, "centre_eV": null, "lower_mark_eV": null, "upper_mark_eV": -2.6}, "Cl 3p": {"electrons_per_atom": 5.4, "centre_eV": -1.62, "lower_mark_eV": -3.1, "upper_mark_eV": -0.6}}, "shares_within_0.3_eV_of_the_valence_band_top_percent": {"Cl 3p": 83, "Bi 6s": 14, "Er 5d": 3, "the rest": 1}, "shares_within_0.3_eV_of_the_conduction_band_bottom_percent": {"Bi 6p": 65, "Cl 3p": 23, "Er 5d": 2, "the rest": 10}, "shares_of_the_highest_filled_state_percent": {"Cl 3p": 82, "Bi 6s": 14, "Er 5d": 3, "the rest": 1}, "shares_of_the_lowest_empty_state_percent": {"Bi 6p": 67, "Cl 3p": 24, "Er 5d": 1, "the rest": 9}}, "ground_state": {"method": "r²SCAN+rVV10", "program": "our DFT code", "energy_above_hull_meV_per_atom": 18, "magnetic_order_without_4f_moments": "none"}, "notes_on_the_results": {"notes": ["Part of Er 5d lies far down, among the s bands, which pull its lower mark down to −13.9 eV, and can pull its centre too, which comes out at −3.96 eV, so neither is given as a value.", "Part of Bi 6p lies far down, among the s bands, which pull its lower mark down to −13.9 eV, and can pull its centre too, which comes out at −4.47 eV, so neither is given as a value.", "The remaining notes are on the crystal's structure and ground state.", "The ground state's band edges weren't searched for again with spin–orbit coupling, so its gap with that may be too wide."]}, "run_times": {"this_property": ["Our DFT code, r²SCAN+rVV10 single point with density of states (8 atoms, 5×5×5 k-mesh, 10×10×10 k-mesh for the density of states): 58 s on 16 vCPUs (Intel Xeon)."]}}